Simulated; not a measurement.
{"formula": "SrV2(P2O7)2", "space_group": "P-1", "property": "surface energy and band edges", "of": {"face": "(0 1 -1)", "terminations": ["O (out of PO), with Sr at 0.77 Å, P (out of PO) at 1.48 Å and O at 1.85 Å beneath it as cut", "O (out of PO), with P (out of PO) at 1.48 Å and O at 1.85 Å beneath it as cut"]}, "method": {"name": "r²SCAN+U (U = 1 eV on V) on a slab", "program": "dft"}, "notes": ["The cut isn't flat, but goes round some atoms.", "The cut breaks 6.0 Sr–O (2.50 to 2.75 Å) and 4.0 V–O (1.97 Å) bonds per nm², for the two new faces together.", "The slab's two sides differ, so its energy and stress are their means, and any pair of numbers is in the order of the terminations.", "With a U, the d or f electrons at a face may have several states, and no other was sought.", "The slab is bare and stoichiometric. A learned potential (PET-OMat) chose its cut.", "The remaining notes are on the crystal's structure and ground state.", "In our tests on oxides, the gap in r²SCAN with a U missed measured ones by 0.5 eV on average, and was about as often too wide as too narrow.", "r²SCAN+U can choose the wrong magnetic order, or give one to a crystal that really has none."], "caution": "Some of these results are doubtful; see the notes after them.", "structure": {"cell": {"a": 4.815, "b": 7.141, "c": 7.882, "alpha": 89.67, "beta": 87.43, "gamma": 73.3}, "sites": [["Sr", "1a", 0, 0, 0], ["V", "1b", 0, 0, 0.5], ["V", "1e", 0.5, 0.5, 0], ["P", "2i", 0.0283, 0.384, 0.2472], ["P", "2i", 0.382, 0.2266, 0.7039], ["O", "2i", 0.085, 0.2012, 0.3507], ["O", "2i", 0.1202, 0.6482, 0.9152], ["O", "2i", 0.1773, 0.0977, 0.7096], ["O", "2i", 0.1976, 0.4432, 0.6507], ["O", "2i", 0.301, 0.4426, 0.2073], ["O", "2i", 0.3824, 0.8276, 0.4332], ["O", "2i", 0.4884, 0.237, 0.8841]], "relaxed_in": "r²SCAN+U (U = 1 eV on V)", "starting_structure": "a calculated one from the Materials Project", "slab": {"atoms": 63, "thickness_A": 15.5, "surface_cell": {"a": 4.82, "b": 10.67, "gamma": 103.0}}}, "values": {"mean_surface_energy_J_per_m2": null, "ionisation_energy_eV": null, "electron_affinity_eV": null}, "ground_state": {"method": "r²SCAN+U", "program": "dft", "energy_above_hull_meV_per_atom": 0, "magnetic_order": "ferromagnetic", "kind_of_order_is_decided_in_this_method": false}, "notes_on_the_results": {"notes": ["As cut, the slab has an electric field inside, from a polar cut or from charge that passes between its sides, and it wasn't relaxed. Another termination of this face needn't have one. Such a field tilts a slab's levels, and makes its energy depend on its thickness. So its figures are unreliable, and none is given as a value.", "The remaining notes are on the crystal's structure and ground state.", "The magnetic order is undecided, since the lowest states are too close to rank with confidence.", "The gap depends on the order: in r²SCAN+U and on the same k-points, another state, with opposed spins and no net moment, has a gap that is 0.07 eV wider."], "on_the_method": {"known_error": "None applies, since it gives no value."}}, "run_times": {"this_property": ["The learned potential PET-OMat, first guess at the structure, which DFT may not use (21 atoms): 14 s on 4 vCPUs (AMD EPYC).", "The learned potential PET-OMat, screening and relaxations of candidate slabs, 4 runs (at most 96 atoms): from 4.2 min (1 face) to 9.1 min (13 faces) on 16 vCPUs, summing to 23 min.", "r²SCAN+U relaxation in a fixed cell, 7 runs (spin-polarised): from 28 s (21 atoms, 48 k-points, 7 steps) to 9.8 min (126 atoms, 6 k-points, cell with vacuum, 10 steps) on 16 vCPUs (AMD EPYC), summing to 35 min.", "r²SCAN+U single point, 11 runs (spin-polarised): from 10 s (21 atoms, 50 k-points) to 11 min (63 atoms, 72 k-points, cell with vacuum) on 16 vCPUs (AMD EPYC), summing to 25 min.", "r²SCAN+U single point with band energies, 2 runs (spin-polarised): 10 s (21 atoms, 32 k-points, bands at 1 k-point) and 6.3 min (126 atoms, 9 k-points, bands at 17 k-points, cell with vacuum) on 16 vCPUs (AMD EPYC).", "HSE06 single point with band energies (21 atoms, 32 k-points, bands at 4 k-points, spin-polarised): 94 s on 16 vCPUs (AMD EPYC).", "Together these used 24 vCPU-hours.", "These runs were for 4 cuts of its faces together."]}}